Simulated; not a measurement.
{"formula": "Ni2I3Cl", "space_group": "C2/m", "property": "Bader charges", "method": {"name": "r²SCAN+U+rVV10 (U = 2.4 eV on Ni), with Bader's analysis of the density", "program": "our DFT code", "known_error": "In our tests on over 100 crystals, our DFT code's and VASP's mean charges of an element differed by 0.01 e in the median, and by about 0.3 e at most, in perchlorates, where our DFT code's match a calculation with all the electrons."}, "notes": ["Sites are numbered by element in the order of the structure's list, and are given only where an element's atoms differ by 0.05 e or more.", "A Bader charge is not an oxidation state: in a salt it's usually smaller, and in an alloy it also counts how the atoms share the space.", "Our own script averages the atoms' charges, and gives any maximum of the density on a bond between two like atoms of a non-metal or metalloid to those atoms.", "The values leave out spin–orbit coupling.", "The remaining notes are on the crystal's structure and ground state.", "In our tests on five chlorides and bromides, the gap in r²SCAN with a U was up to 1.5 eV too narrow.", "r²SCAN+U+rVV10 can choose the wrong magnetic order, or give one to a crystal that really has none."], "values": {"mean_charges_e": {"Ni": 0.87, "I": -0.37, "Cl": -0.62}, "charges_of_unlike_sites_e": {"Ni1": 0.9, "Ni2": 0.84}, "mean_basin_volumes_Å3": {"Ni": 11.9, "I": 38.8, "Cl": 28.2}}, "structure": {"cell": {"a": 17.169, "b": 3.856, "c": 13.145, "beta": 128.29}, "sites": [["Ni", "4i", 0.2411, 0, 0.1209], ["Ni", "4i", 0.2572, 0, 0.6348], ["I", "4i", 0.1213, 0, 0.1887], ["I", "4i", 0.3648, 0, 0.5398], ["I", "4i", 0.3696, 0, 0.0671], ["Cl", "4i", 0.1698, 0, 0.7265]], "relaxed_in": "r²SCAN+U+rVV10 (U = 2.4 eV on Ni)", "starting_structure": "a calculated one from the Alexandria database"}, "ground_state": {"method": "r²SCAN+U+rVV10", "program": "our DFT code", "energy_above_hull_meV_per_atom": 31, "magnetic_order": "antiferromagnetic"}, "run_times": {"this_property": ["Our DFT code, r²SCAN+U+rVV10 single point with Bader charges (24 atoms, 60 k-points, spin-polarised): 3.2 min on 16 vCPUs (Intel Xeon)."]}}